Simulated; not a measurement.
{"formula": "Ba(PF6)F", "space_group": "P-1", "property": "point defect", "of": {"defect": "Y on Ba's site"}, "method": {"name": "r²SCAN supercell at one k-point, searched from several starting structures in PBEsol, corrected for its size, and set against HSE06's band edges", "program": "VASP 6.6.1, with our DFT code for the band edges and the permittivity, and pydefect 0.10.1 for the correction"}, "notes": ["Charges from +1 to −1 were calculated, in a supercell of 90 atoms whose images lie 10.7 Å apart. There, at one mean-value k-point, away from Γ, VASP relaxed twelve defect structures with PBEsol, and then, with r²SCAN, the best at each charge that the defect held. A relaxation stops, often at its first step in the second functional, once it is predicted to gain under 4 meV more in the first or 8 meV in the second, and that gain is counted. One that runs out of steps may have up to 50 meV left. The size correction (after Kumagai and Oba) uses a static permittivity of 6.5 to 7.9 by axis.", "This Y has its usual valence at a charge of +1, so at −1 the last electrons may be trapped on the host's atoms beside it. Only the nearest neighbours are listed, so longer bonds may be left out. Where Y has a partly filled d shell, its levels are less sure, since r²SCAN misplaces such a shell. HSE06 often makes so wide a gap too narrow, by a few tenths of an eV or, in the widest, by over 2 eV, so levels may lie further from one edge or both than is given, and one just inside the true gap may be missed. The edges' error also passes into the formation energies of charged states, and of those with a shallow or localised carrier.", "The remaining notes are on the crystal's structure and ground state.", "The gap of a halide in r²SCAN is typically 25 to 35% too narrow, by our tests."], "structure": {"cell": {"a": 4.705, "b": 7.306, "c": 7.516, "alpha": 106.23, "beta": 102.12, "gamma": 90.3}, "sites": [["Ba", "2i", 0.1691, 0.3317, 0.2772], ["P", "2i", 0.3576, 0.1907, 0.7951], ["F", "2i", 0.1096, 0.0691, 0.8459], ["F", "2i", 0.1492, 0.1808, 0.5941], ["F", "2i", 0.2149, 0.386, 0.8942], ["F", "2i", 0.2837, 0.5905, 0.5946], ["F", "2i", 0.3951, 0.6865, 0.2478], ["F", "2i", 0.4367, 0.7954, 0.9973], ["F", "2i", 0.5048, 0.0045, 0.2964]], "relaxed_in": "r²SCAN", "starting_structure": "a guess, made by putting other elements into another crystal's structure, and relaxing or resizing it with learned potentials"}, "values": {"host_band_gap_eV": 8.68, "stable_charges": [1, -1], "transition_levels": [{"charges": "+1/-1", "above_valence_band_eV": 5.52, "below_conduction_band_eV": 3.16}], "formation_energy_with_fermi_level_at_valence_band_top_eV": {"+1": -3.3, "0": 2.82, "-1": 7.75}, "formation_energy_with_fermi_level_in_mid_gap_eV": 1.04, "growth_for_these_energies": {"favours_the_defect": "most", "chemical_potentials_from_elements_at_0_K_eV": {"Y": -7.78, "Ba": -6.39}, "in_equilibrium_with": ["elemental P", "solid Ba(PF₆)₂ (structure by analogy)", "solid YF₃ from the Materials Project"]}}, "ground_state": {"method": "r²SCAN", "program": "our DFT code", "energy_above_hull_meV_per_atom": 0, "magnetic_order": "none"}, "notes_on_the_results": {"notes": ["Aligned by the mean electrostatic potential, HSE06's valence-band top lies 1.01 eV below r²SCAN's, and its conduction-band bottom 0.45 eV above r²SCAN's, whose gap is 7.22 eV with the supercell's settings. Unless it is said below, a deep level stays put while those edges move, so its depth changes by that edge's shift.", "The level (+1/−1) takes more than one electron at once (negative U), and there the charge 0 lies 0.59 eV higher.", "At a charge of +1, it has 8 F at 2.11 to 3.03 Å, where Ba had 9 F at 2.52 to 3.06 Å (of which 1 F is now 3.63 Å away), and lies 0.6 Å off the site, and 2 F atoms have moved 0.6 to 0.8 Å towards the defect's site. At a charge of −1, it has 6 F at 1.97 to 2.91 Å, where Ba had 9 F at 2.52 to 3.06 Å (of which 3 F are now 3.28 to 4.05 Å away), and lies 0.6 Å off the site, and one F atom has moved 1.7 Å towards the defect's site.", "F₂ is taken as no richer than at 1000 K and 1 bar, and all else is at 0 K. With the Fermi level less than 3.30 eV above the valence-band top, or less than 0.94 eV below the conduction-band bottom, its energy is below zero, so it would form until it had pushed the Fermi level back."], "on_the_method": {"known_error": "Twenty donors' levels were 0.15 eV from measured ones on average, but the seven deeper than 0.1 eV were 0.4 off and the worst 1.4; formation energies were 0.5 eV off for Schottky and Frenkel pairs, nearly all in halides, and a like calculation of neutral oxygen vacancies was 0.8 eV off."}}, "run_times": {"this_property": ["Our DFT code, r²SCAN single point (18 atoms, 45 k-points): 16 s on 4 vCPUs (Intel Xeon).", "Our DFT code, HSE06 single point (18 atoms, 24 k-points): 69 s on 16 vCPUs (Intel Xeon).", "Our DFT code, r²SCAN single point with band energies (18 atoms, 96 k-points, bands at 4 k-points): 17 s on 16 vCPUs (Intel Xeon).", "Our DFT code, r²SCAN DFPT Γ-point phonons, permittivity and Born charges with their ground state (18 atoms, 45 k-points, further k-points of its own for the field's response): 32 s on 16 vCPUs (AMD EPYC).", "pydefect, finite-size charge corrections, 11 runs: 2 to 3 s each on 4 vCPUs, summing to 23 s.", "Its runs, timed or not, include those on the perfect crystal, and any on an element, but not those behind its hull of competing phases."]}}